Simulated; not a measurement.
{"material": "amorphous SiO₂/largely crystalline HfO₂ with an oxide layer of 75% Ho and 25% Ti", "family": "dipole layers between amorphous silica and largely crystalline hafnia", "design": {"dopant": "Ti", "codopant": "Ho", "share": 75}, "added_cations_1e14_per_cm2": {"Ho": 5.44, "Ti": 1.81}, "method": "Learned potentials made this structure. NEP89 quenched the two films, and PET-MAD relaxed them, and then, with every mass set to 25 u, melted the middle of the stack at 5000 K, held it at 3200 K for 4.5 ps, cooled it to 1400 K in 9 ps and then to 100 K, and relaxed it. r²SCAN in our DFT code at 500 eV (PAW, Γ point, dipole correction) then relaxed it for up to 12 steps, towards 0.12 eV/Å. Atoms tagged 0 stayed where the potentials put them, and those tagged 2 moved as one body. The undoped stacks' and crystalline oxides' values were calculated beforehand in our DFT code, with the same PAW files. A threshold shift is the vacuum step of a blank, which is the same stack with a layer of HfO₂, less this stack's. The learned potential is poor for open 4f shells, so it melted Y in place of Ho, and only the DFT relaxation tells the two apart. There Ho is trivalent, with its 4f electrons held in the core, so their levels are left out of the gap.", "check_against_measurements": "This method missed its check: for six elements, differences between mean shifts were 0.32 V off, where 0.25 was allowed and predicting no change gives 0.44. That supports a large change's direction, and not its size. The other quantities are unchecked. No measured shift was compared for Ho. Measured with Ti alone, in other stacks: about +0.25 V for 1 nm of its oxide (Maeng et al., Applied Physics Letters 96, 082905, 2010).", "limits": "There is no silicon channel, gate metal or fixed charge, and the layer was put at the interface by hand. The potentials have no explicit long-range electrostatics. PET-MAD's energies favour large dipoles more than r²SCAN's do, so it probably exaggerates differences between layers. The slab's free faces can set its gap. The melt's height is fixed by an assumed volume for each oxide, which the added thickness mostly repeats.", "note": "This is one small glass. Its step scatters from glass to glass by 0.6 to 1.2 V, depending on the layer, so only the mean of many is a prediction. A state's shares are as our DFT code divides it among the atoms, and another division would give other shares.", "caution": "Some of these results are doubtful; see the notes after them.", "zero_of_the_shifts": "The blank only adds HfO₂ to HfO₂, which should shift nothing, yet its vacuum step lies 0.26 ± 0.05 V from that of the stack with no layer, for an unknown cause. So the zero of these shifts is unsure by about that much, and those from the blank were mostly more negative than the measured ones. This layer's mean shift is negative from the blank and positive from the stack with no layer, so the calculation doesn't show which way it moves a threshold.", "threshold_shift_of_all_cells_V": {"mean": -0.199, "standard_error": 0.074, "cells": 127, "mean_from_the_stack_with_no_layer": 0.061}, "r2SCAN": {"vacuum_step_hafnia_less_silica_eV": -2.24, "slab_gap_eV": 3.445, "highest_filled_state_shares": {"O": 0.94, "Si": 0.01, "Hf": 0.01, "Ho": 0.02, "Ti": 0.01}, "lowest_empty_state_shares": {"O": 0.21, "Si": 0.0, "Hf": 0.04, "Ho": 0.01, "Ti": 0.73}, "threshold_shift_V": 0.739, "largest_force_left_eV_per_angstrom": 0.089, "dopants": {"Ho": {"effective_coordination_number": 5.39, "oxygen_bond_angstrom": 2.243, "share_of_its_oxygens_on_Si": 0.5, "share_of_its_oxygens_on_Hf": 0.5}, "Ti": {"effective_coordination_number": 4.47, "oxygen_bond_angstrom": 1.899, "share_of_its_oxygens_on_Si": 0.33, "share_of_its_oxygens_on_Hf": 0.44}}, "Si_O_Si_bridges": 42, "oxygens_on_one_Si": 12, "O_O_bonds": 0}, "structure_from_the_learned_potentials": {"cell_angstrom": [10.5, 10.5, 29.0], "elements": "O Si O O O O Si O O O Si O O O Si O O Si O Si O Si O O O Si O Si Si O Si Si O O O O Si O O O O O Si O O O O O Si Si Si Si O O O O O O O O Si O O Si Si Si O O Si O Si O O Hf O Hf Hf Hf Hf O Hf O Hf Hf O O Hf O Hf O Hf O Hf O O Hf O O O Hf O Hf O O O O O O O O O O Hf O O O O O O O O O O O Hf Hf Hf O Hf O O Hf O O O O Hf O Hf O Hf O O O O Ho O Ho O O O Ho Ti Ti O O O Ho Ho O O O Ho O O", "tags": "010100001001101001000101011101000010001111011110110101011011111010010011112211221221121212112222111112212221122121222111122212211112121112222121111111111111111111111", "positions_angstrom": [[2.121, 7.28, 5.13], [6.453, 8.767, 9.854], [10.264, 1.556, 7.865], [5.863, 2.92, 12.529], [2.691, 8.242, 7.619], [8.355, 8.876, 6.684], [4.831, 10.38, 6.014], [0.05, 10.174, 5.904], [9.175, 8.981, 15.129], [6.27, 8.581, 8.252], [0.687, 0.964, 6.641], [2.81, 9.377, 11.982], [1.616, 2.447, 9.624], [10.127, 7.461, 5.501], [2.436, 8.195, 13.064], [0.096, 8.623, 7.917], [5.405, 4.219, 6.28], [5.463, 6.068, 10.016], [1.073, 3.748, 7.47], [0.381, 2.865, 8.624], [3.674, 9.359, 5.435], [9.652, 3.71, 11.136], [3.021, 3.514, 5.607], [7.611, 9.731, 10.326], [0.8, 4.905, 5.146], [5.971, 4.554, 12.517], [7.267, 5.298, 13.299], [4.378, 2.269, 12.774], [0.868, 6.426, 5.714], [5.943, 4.842, 10.933], [1.425, 3.586, 5.894], [3.498, 0.993, 8.236], [4.831, 1.484, 5.539], [4.603, 10.494, 7.606], [0.91, 0.126, 16.542], [6.742, 6.724, 6.522], [9.913, 8.779, 6.454], [4.023, 2.496, 7.838], [3.412, 0.592, 9.836], [2.164, 4.831, 10.521], [1.087, 8.54, 14.004], [9.415, 5.18, 11.806], [6.857, 8.356, 6.766], [4.011, 6.649, 10.442], [2.082, 6.858, 12.236], [9.872, 3.764, 9.504], [6.572, 7.204, 10.322], [1.055, 6.288, 7.332], [2.453, 6.387, 10.737], [8.926, 5.362, 13.334], [1.317, 7.613, 8.222], [10.278, 7.866, 14.769], [0.813, 2.128, 5.491], [0.467, 7.403, 16.206], [2.126, 0.716, 7.384], [4.612, 0.695, 12.292], [3.209, 2.818, 11.807], [6.137, 9.443, 5.77], [8.427, 2.767, 11.407], [1.502, 7.272, 9.768], [3.929, 10.224, 11.124], [0.562, 3.203, 11.824], [4.747, 5.162, 13.35], [5.452, 5.758, 6.893], [2.093, 1.161, 16.073], [3.242, 7.932, 6.102], [4.287, 6.706, 6.286], [5.061, 9.259, 10.563], [4.372, 2.923, 6.295], [5.309, 5.519, 8.5], [1.931, 3.304, 10.977], [9.54, 6.755, 13.876], [0.98, 1.991, 19.587], [0.831, 5.977, 17.743], [2.546, 3.307, 21.849], [4.296, 4.721, 22.335], [4.355, 5.877, 18.378], [9.615, 8.193, 19.73], [4.296, 9.968, 22.348], [6.05, 5.833, 22.055], [5.895, 8.51, 19.749], [9.545, 3.304, 21.853], [0.796, 4.719, 22.335], [2.569, 8.439, 19.656], [7.438, 6.424, 16.093], [2.546, 0.581, 22.052], [7.683, 5.385, 17.72], [4.295, 8.595, 23.82], [0.348, 0.34, 18.471], [7.792, 3.346, 23.808], [4.467, 0.657, 18.335], [7.949, 3.669, 16.707], [9.547, 2.053, 23.437], [2.545, 8.555, 21.865], [4.292, 3.349, 23.806], [0.797, 9.967, 22.348], [4.135, 2.088, 19.725], [7.791, 9.101, 20.192], [1.389, 2.424, 15.322], [9.758, 3.29, 19.651], [4.322, 9.838, 20.231], [7.798, 4.719, 22.338], [0.795, 6.153, 23.866], [9.221, 1.627, 18.572], [4.296, 0.91, 23.865], [6.043, 3.309, 21.851], [6.043, 8.556, 21.865], [0.812, 4.486, 20.237], [7.878, 4.183, 19.999], [0.796, 0.909, 23.867], [0.799, 3.348, 23.806], [6.566, 1.573, 19.058], [2.546, 7.3, 23.444], [4.254, 4.587, 20.206], [7.801, 6.153, 23.869], [9.546, 0.576, 22.057], [6.048, 0.582, 22.055], [9.538, 9.368, 18.156], [10.093, 4.254, 17.848], [5.731, 9.565, 18.066], [9.19, 6.64, 18.438], [9.547, 5.831, 22.051], [9.544, 8.553, 21.864], [4.296, 6.154, 23.864], [5.914, 3.252, 19.801], [7.794, 9.967, 22.35], [6.046, 2.057, 23.436], [4.399, 5.663, 16.324], [2.511, 3.314, 19.697], [5.472, 1.564, 16.782], [4.088, 2.369, 14.341], [2.547, 2.058, 23.434], [4.207, 7.27, 19.893], [2.545, 5.833, 22.05], [2.676, 9.888, 18.239], [2.859, 1.936, 17.334], [7.539, 1.793, 17.243], [7.796, 0.908, 23.87], [9.548, 7.299, 23.444], [0.796, 8.594, 23.82], [6.048, 7.302, 23.446], [0.935, 7.19, 19.536], [7.791, 8.593, 23.822], [6.354, 6.933, 18.504], [9.656, 0.415, 13.075], [3.163, 3.876, 15.814], [9.38, 1.819, 15.76], [5.545, 6.637, 14.773], [5.875, 8.677, 15.384], [0.722, 9.684, 20.163], [1.152, 4.85, 15.991], [2.434, 8.647, 16.12], [10.205, 3.504, 15.816], [8.883, 0.354, 14.629], [3.519, 7.927, 14.233], [9.484, 4.216, 14.343], [7.224, 0.608, 13.767], [7.958, 0.78, 11.765], [7.52, 8.568, 16.813], [2.608, 4.651, 18.175], [7.549, 0.14, 16.212], [3.179, 0.117, 15.45], [5.451, 0.264, 14.986], [2.73, 7.224, 17.793], [5.855, 4.411, 18.19]]}, "structure_after_r2SCAN": {"cell_angstrom": [10.5, 10.5, 29.0], "elements": "O Si O O O O Si O O O Si O O O Si O O Si O Si O Si O O O Si O Si Si O Si Si O O O O Si O O O O O Si O O O O O Si Si Si Si O O O O O O O O Si O O Si Si Si O O Si O Si O O Hf O Hf Hf Hf Hf O Hf O Hf Hf O O Hf O Hf O Hf O Hf O O Hf O O O Hf O Hf O O O O O O O O O O Hf O O O O O O O O O O O Hf Hf Hf O Hf O O Hf O O O O Hf O Hf O Hf O O O O Ho O Ho O O O Ho Ti Ti O O O Ho Ho O O O Ho O O", "tags": "010100001001101001000101011101000010001111011110110101011011111010010011112211221221121212112222111112212221122121222111122212211112121112222121111111111111111111111", "positions_angstrom": [[2.121, 7.28, 5.13], [6.464, 8.726, 9.852], [10.264, 1.556, 7.865], [5.692, 2.865, 12.53], [2.691, 8.242, 7.619], [8.355, 8.876, 6.684], [4.831, 10.38, 6.014], [0.05, 10.174, 5.904], [9.003, 8.86, 15.019], [6.27, 8.581, 8.252], [0.687, 0.964, 6.641], [2.749, 9.256, 11.887], [1.553, 2.407, 9.657], [10.127, 7.461, 5.501], [2.31, 8.12, 12.993], [0.096, 8.623, 7.917], [5.405, 4.219, 6.28], [5.41, 6.047, 10.012], [1.073, 3.748, 7.47], [0.381, 2.865, 8.624], [3.674, 9.359, 5.435], [9.508, 3.683, 11.046], [3.021, 3.514, 5.607], [7.701, 9.607, 10.269], [0.8, 4.905, 5.146], [5.787, 4.492, 12.472], [7.066, 5.239, 13.266], [4.211, 2.23, 12.794], [0.868, 6.426, 5.714], [5.833, 4.779, 10.896], [1.425, 3.586, 5.894], [3.498, 0.993, 8.236], [4.831, 1.484, 5.539], [4.603, 10.494, 7.606], [0.756, 0.01, 16.357], [6.742, 6.724, 6.522], [9.913, 8.779, 6.454], [4.023, 2.496, 7.838], [3.402, 0.571, 9.834], [2.12, 4.795, 10.466], [0.929, 8.466, 13.887], [9.151, 5.134, 11.693], [6.857, 8.356, 6.766], [3.963, 6.644, 10.437], [1.992, 6.748, 12.217], [9.832, 3.774, 9.443], [6.519, 7.17, 10.342], [1.055, 6.288, 7.332], [2.408, 6.345, 10.709], [8.72, 5.279, 13.239], [1.317, 7.613, 8.222], [10.127, 7.77, 14.65], [0.813, 2.128, 5.491], [0.316, 7.314, 16.08], [2.126, 0.716, 7.384], [4.415, 0.636, 12.373], [3.044, 2.776, 11.844], [6.137, 9.443, 5.77], [8.331, 2.664, 11.261], [1.473, 7.266, 9.768], [3.881, 10.176, 11.116], [0.418, 3.262, 11.797], [4.536, 5.122, 13.242], [5.452, 5.758, 6.893], [1.936, 1.07, 15.913], [3.242, 7.932, 6.102], [4.287, 6.706, 6.286], [5.128, 9.316, 10.616], [4.372, 2.923, 6.295], [5.309, 5.519, 8.5], [1.811, 3.304, 10.987], [9.39, 6.638, 13.793], [0.788, 1.827, 19.424], [0.633, 5.856, 17.596], [2.354, 3.1, 21.672], [4.105, 4.514, 22.157], [4.163, 5.733, 18.237], [9.428, 8.057, 19.545], [4.104, 9.762, 22.171], [5.859, 5.626, 21.877], [5.7, 8.349, 19.572], [9.353, 3.097, 21.676], [0.604, 4.512, 22.157], [2.378, 8.286, 19.486], [7.213, 6.318, 15.956], [2.354, 0.374, 21.875], [7.48, 5.256, 17.55], [4.103, 8.388, 23.643], [0.175, 0.199, 18.291], [7.601, 3.139, 23.63], [4.284, 0.507, 18.144], [7.772, 3.557, 16.525], [9.355, 1.846, 23.259], [2.354, 8.348, 21.687], [4.101, 3.142, 23.628], [0.606, 9.76, 22.171], [3.962, 1.925, 19.542], [7.599, 8.945, 20.017], [1.209, 2.33, 15.187], [9.571, 3.129, 19.479], [4.13, 9.668, 20.057], [7.606, 4.512, 22.161], [0.604, 5.946, 23.688], [9.036, 1.484, 18.4], [4.105, 0.703, 23.688], [5.852, 3.102, 21.673], [5.852, 8.35, 21.688], [0.636, 4.308, 20.064], [7.687, 4.027, 19.838], [0.605, 0.702, 23.689], [0.607, 3.141, 23.628], [6.397, 1.421, 18.89], [2.355, 7.093, 23.267], [4.056, 4.412, 20.031], [7.61, 5.946, 23.691], [9.354, 0.369, 21.88], [5.857, 0.375, 21.877], [9.357, 9.239, 17.979], [9.913, 4.108, 17.695], [5.528, 9.385, 17.88], [9.005, 6.51, 18.248], [9.356, 5.624, 21.873], [9.353, 8.346, 21.686], [4.105, 5.947, 23.687], [5.728, 3.093, 19.618], [7.603, 9.76, 22.173], [5.855, 1.85, 23.258], [4.187, 5.582, 16.195], [2.328, 3.133, 19.494], [5.302, 1.404, 16.628], [3.919, 2.342, 14.354], [2.356, 1.851, 23.257], [4.009, 7.113, 19.747], [2.353, 5.626, 21.872], [2.465, 9.76, 18.087], [2.657, 1.838, 17.208], [7.361, 1.677, 17.075], [7.605, 0.701, 23.693], [9.356, 7.092, 23.267], [0.605, 8.388, 23.643], [5.856, 7.095, 23.268], [0.736, 7.036, 19.392], [7.6, 8.386, 23.644], [6.158, 6.767, 18.37], [9.626, 0.306, 13.02], [2.921, 3.826, 15.7], [9.208, 1.697, 15.647], [5.33, 6.553, 14.672], [5.763, 8.589, 15.182], [0.527, 9.526, 19.989], [0.92, 4.763, 15.826], [2.24, 8.573, 16.014], [9.99, 3.404, 15.68], [8.751, 0.231, 14.524], [3.358, 7.875, 14.196], [9.272, 4.078, 14.185], [7.14, 0.471, 13.593], [8.021, 0.657, 11.658], [7.332, 8.456, 16.649], [2.413, 4.51, 17.993], [7.367, 0.021, 16.058], [3.061, 0.023, 15.359], [5.332, 0.144, 14.803], [2.53, 7.107, 17.659], [5.659, 4.255, 18.008]]}, "notes_on_the_results": {"known_limit": "Where our DFT code holds a lanthanide's 4f shell in the core, it uses pslibrary's PAW files with an added f projector. That projector was set by agreement with VASP, so a repeat in VASP isn't wholly independent. "}, "run_times": ["melt and quench of 2 cells with the learned potential PET-MAD, 64 runs (165 atoms): 2,099 to 6,058 s each on 4 vCPUs (AMD EPYC, Intel Xeon).", "r²SCAN relaxation in our DFT code, 128 runs (165 atoms): 140 to 911 s each on 16 vCPUs (AMD EPYC, Intel Xeon).", "HSE06 single point in our DFT code, 4 runs (165 atoms): 481 to 736 s each on 16 vCPUs (AMD EPYC)."]}